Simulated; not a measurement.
{"formula": "Hf5Co2Ir", "space_group": "I4/mcm", "property": "relaxed structure and formation energy", "method": {"name": "r²SCAN", "program": "our DFT code", "known_error": "On alloys and other crystals with few anions or none in our tests, it missed measured formation enthalpies by 0.05 eV per atom and volumes by 1.5% on average. Its competing phases and elements may have used any of our builds. Put on one zero, their energies agreed within 0.13 meV per atom in nine of ten, but about one magnetic run in fifty ended in another state."}, "notes": ["A learned potential took the relaxation's first steps, and DFT finished it. No distortion of lower symmetry was looked for, except any that an order of spins or orbitals brings, so the crystal may be unstable against one.", "The values with spin–orbit coupling rest on a further run, with no atom moved. All the others leave it out. In our tests on six compounds, our DFT code and VASP differed by 0.01 eV per atom on average in the coupling's effect on the formation energy.", "The hull is built from a list of measured and predicted phases of these elements, in the same method. Most of those were relaxed by a learned potential and then loosely by DFT, which in a few left the potential's cell as it was.", "In our tests the cohesive energies of 22 transition metals missed by 0.4 eV per atom on average, and a compound carries its elements' errors in proportion.", "The states at the Fermi level are averaged over about 0.1 eV.", "A label such as Hf1 counts that element's sites, in the structure's order.", "The formation energy is relative to hcp Hf, ferromagnetic fcc Co (lower in r²SCAN than its usual form) and fcc Ir.", "Our list of phases has no other structure of this formula, so none was compared.", "r²SCAN puts the magnetic metals Cr, Fe and Co too low in energy beside many of their compounds, so one that has been made can seem unstable, most of all where that element is among its competing phases. In our tests, the formation energies of CoSb, Co₂P, Zr₂Co, HfCo₂, FeGe, FeSi and Cr₃Si lay about 0.1 to 0.2 eV per atom above measured ones, but those of Pt's alloys with Cr or Fe (CrPt₃, FePt, FePt₃ and Fe₃Pt) lay about as far below."], "values": {"formation_energy_eV_per_atom": -0.423, "energy_above_hull_meV_per_atom": 87, "cohesive_energy_eV_per_atom": 6.47, "band_gap_eV": 0.0, "states_at_fermi_level_per_eV_per_atom": 0.75, "unenhanced_sommerfeld_coefficient_mJ_per_K2_per_mol_of_atoms": 1.76, "density_g_per_cm3": 13.95, "volume_Å3_per_atom": 17.89, "magnetic_order": "none", "formation_energy_with_spin_orbit_eV_per_atom": -0.437, "band_gap_with_spin_orbit_eV": 0.0, "states_at_fermi_level_with_spin_orbit_per_eV_per_atom": 0.77, "dimensions_of_bonding": 3, "is_polar": false, "nearest_neighbours_Å": {"Co–Co": 2.39, "Hf–Co": 2.55, "Hf–Ir": 2.79}, "neighbours": {"Hf1": "4 Co at 2.55 Å, 8 Hf at 3.11 Å and 2 Ir at 3.39 Å", "Hf2": "3 Co (1 at 2.68 and 2 at 2.80 Å), 2 Ir at 2.79 Å and 10 Hf at 3.11 to 3.61 Å", "Co": "1 Co at 2.39 Å and 8 Hf (2 at 2.55, 2 at 2.68 and 4 at 2.80 Å)", "Ir": "10 Hf (8 at 2.79 and 2 at 3.39 Å)"}, "lowest_mixture_of_other_formulas": [{"formula": "HfCo", "space_group": "Pm-3m", "share_of_atoms": 0.5, "formation_energy_eV_per_atom": -0.412, "structure_is_from": "the Materials Project"}, {"formula": "Hf2Ir", "space_group": "Pnma", "share_of_atoms": 0.375, "formation_energy_eV_per_atom": -0.812, "structure_is_from": "OQMD"}, {"formula": "Hf", "share_of_atoms": 0.125}], "energy_above_that_mixture_meV_per_atom": 87}, "structure": {"cell": {"a": 6.493, "c": 13.579}, "sites": [["Hf", "4c", 0, 0, 0], ["Hf", "16l", 0.1721, 0.6721, 0.1457], ["Co", "8h", 0.3697, 0.8697, 0], ["Ir", "4a", 0, 0, 0.25]], "relaxed_in": "r²SCAN", "before_relaxation": {"source": "a calculated one from the Alexandria database", "space_group": "I4/mcm", "cell": {"a": 6.538, "c": 13.55}, "sites": [["Hf", "4c", 0, 0, 0], ["Hf", "16l", 0.1707, 0.6707, 0.146], ["Co", "8h", 0.3685, 0.8685, 0], ["Ir", "4a", 0, 0, 0.25]]}}, "notes_on_the_results": {"notes": ["No lower state came from starting with parallel or opposed spins."]}, "run_times": {"relaxation_and_ground_state": ["The learned potential PET-OMat, first guess at the structure, which DFT may not use (16 atoms): 6 s on 4 vCPUs (AMD EPYC).", "Our DFT code, r²SCAN single point, 6 runs (16 atoms): from 14 s (147 k-points, light settings) to 55 s (147 k-points, spin-polarised, light settings) on 4 vCPUs (Intel Xeon), summing to 3.2 min.", "Our DFT code, r²SCAN single point, 6 runs: from 19 s (16 atoms, 147 k-points, spin-polarised, light settings) to 69 s (32 atoms, 64 k-points, spin-polarised, light settings) on 16 vCPUs (Intel Xeon), summing to 4.4 min.", "Our DFT code, r²SCAN relaxation (16 atoms, 147 k-points, 6 steps): 16 s on 16 vCPUs (Intel Xeon).", "Our DFT code, r²SCAN single point with band energies (16 atoms, 147 k-points, bands at 90 k-points): 21 s on 16 vCPUs (Intel Xeon).", "Our DFT code, r²SCAN single point with density of states (16 atoms, 75 k-points, 600-point k-mesh for the density of states): 15 s on 16 vCPUs (Intel Xeon).", "Our DFT code, r²SCAN+SOC single point with density of states (16 atoms, 75 k-points, 600-point k-mesh for the density of states): 51 s on 16 vCPUs (Intel Xeon).", "Together these used 1.8 vCPU-hours."]}}